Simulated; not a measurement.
{"formula": "C14H14N4O3S", "space_group": "P2_1", "property": "Bader charges", "method": {"name": "r²SCAN+rVV10, with Bader's analysis of the density", "program": "our DFT code", "known_error": "In our tests on over 100 crystals, our DFT code's and VASP's mean charges of an element differed by 0.01 e in the median, and by about 0.3 e at most, in perchlorates, where our DFT code's match a calculation with all the electrons."}, "notes": ["Sites are numbered by element in the order of the structure's list, and are given only where an element's atoms differ by 0.05 e or more.", "A Bader charge is not an oxidation state: in a salt it's usually smaller, and in an alloy it also counts how the atoms share the space.", "Our own script averages the atoms' charges, and gives any maximum of the density on a bond between two like atoms of a non-metal or metalloid to those atoms.", "The remaining notes are on the crystal's structure and ground state.", "In a crystal of molecules, the gap in r²SCAN+rVV10 was typically 35 to 45% narrower than by G₀W₀ in our tests."], "structure": {"cell": {"a": 5.404, "b": 17.906, "c": 6.987, "beta": 97.02}, "sites": [["C", "2a", 0.0328, 0, 0.0284], ["C", "2a", 0.0809, 0.2505, 0.609], ["C", "2a", 0.1082, 0.406, 0.599], ["C", "2a", 0.1051, 0.6807, 0.9316], ["C", "2a", 0.1047, 0.8694, 0.4877], ["C", "2a", 0.1181, 0.7916, 0.4788], ["C", "2a", 0.1476, 0.5534, 0.0948], ["C", "2a", 0.1465, 0.7555, 0.9594], ["C", "2a", 0.2405, 0.2419, 0.1751], ["C", "2a", 0.2656, 0.6141, 0.9769], ["C", "2a", 0.2952, 0.2873, 0.6904], ["C", "2a", 0.3073, 0.3648, 0.6893], ["C", "2a", 0.3158, 0.9089, 0.6001], ["C", "2a", 0.4696, 0.5309, 0.3674], ["H", "2a", 0.0703, 0.1901, 0.6113], ["H", "2a", 0.0875, 0.3488, 0.1006], ["H", "2a", 0.0401, 0.5812, 0.1981], ["H", "2a", 0.1212, 0.4664, 0.5932], ["H", "2a", 0.211, 0.1219, 0.189], ["H", "2a", 0.2697, 0.9984, 0.4121], ["H", "2a", 0.2854, 0.7635, 0.5423], ["H", "2a", 0.3174, 0.5891, 0.8442], ["H", "2a", 0.3076, 0.7868, 0.0183], ["H", "2a", 0.4272, 0.2551, 0.2369], ["H", "2a", 0.3621, 0.455, 0.1631], ["H", "2a", 0.4533, 0.2542, 0.7515], ["H", "2a", 0.4367, 0.6329, 0.0624], ["H", "2a", 0.4729, 0.3934, 0.7567], ["O", "2a", 0.0315, 0.9331, 0.9807], ["O", "2a", 0.1723, 0.0286, 0.1675], ["O", "2a", 0.4476, 0.8774, 0.7323], ["N", "2a", 0.0699, 0.2917, 0.1077], ["N", "2a", 0.1378, 0.1745, 0.1526], ["N", "2a", 0.3399, 0.5091, 0.2031], ["N", "2a", 0.3534, 0.9816, 0.5457], ["S", "2a", 0.4304, 0.614, 0.4715]], "relaxed_in": "r²SCAN+rVV10", "starting_structure": "a measured one from the Crystallography Open Database"}, "values": {"mean_charges_e": {"C": 0.44, "H": 0.21, "O": -1.27, "N": -1.34, "S": -0.04}, "charges_of_unlike_sites_e": {"C1": 1.78, "C2": -0.03, "C3": -0.02, "C4": 0.42, "C5": -0.03, "C6": -0.03, "C7": 0.37, "C8": 0.42, "C9": 1.12, "C10": 0.04, "C11": -0.05, "C12": -0.03, "C13": 1.47, "C14": 0.75, "H1": 0.07, "H2": 0.57, "H3": 0.07, "H4": 0.07, "H5": 0.57, "H6": 0.53, "H7": 0.05, "H8": 0.07, "H9": 0.13, "H10": 0.18, "H11": 0.51, "H12": 0.05, "H13": 0.05, "H14": 0.07, "O1": -1.28, "O2": -1.29, "O3": -1.22, "N1": -1.36, "N2": -1.37, "N3": -1.3, "N4": -1.32}, "mean_basin_volumes_Å3": {"C": 8.9, "H": 5.1, "O": 17.3, "N": 13.6, "S": 31.5}}, "ground_state": {"method": "r²SCAN+rVV10", "program": "our DFT code", "energy_above_hull_meV_per_atom": 180, "magnetic_order": "none"}, "notes_on_the_results": {"notes": ["The remaining notes are on the crystal's structure and ground state.", "Its volume ends 6% smaller than in the measured structure from which it began. The calculation leaves out thermal and zero-point expansion."]}, "run_times": {"this_property": ["Our DFT code, r²SCAN+rVV10 single point with Bader charges (72 atoms, 72 k-points): 59 s on 16 vCPUs (Intel Xeon)."]}}